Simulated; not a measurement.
{"formula": "Pt6AuZn", "space_group": "P4/mmm", "property": "Bader charges", "method": {"name": "r²SCAN, with Bader's analysis of the density", "program": "our DFT code", "known_error": "In our tests on over 100 crystals, our DFT code's and VASP's mean charges of an element differed by 0.01 e in the median, and by about 0.3 e at most, in perchlorates, where our DFT code's match a calculation with all the electrons."}, "notes": ["Sites are numbered by element in the order of the structure's list, and are given only where an element's atoms differ by 0.05 e or more.", "A Bader charge is not an oxidation state: in a salt it's usually smaller, and in an alloy it also counts how the atoms share the space.", "Our own script averages the atoms' charges, and gives any maximum of the density on a bond between two like atoms of a non-metal or metalloid to those atoms.", "Electrons between the atoms, as in an electride, count as an atom's unless the density has a maximum there.", "The values leave out spin–orbit coupling."], "values": {"mean_charges_e": {"Pt": -0.15, "Au": 0.06, "Zn": 0.83}, "charges_of_unlike_sites_e": {"Pt1": -0.07, "Pt2": -0.2, "Pt3": -0.16}, "mean_basin_volumes_Å3": {"Pt": 16.2, "Au": 15.5, "Zn": 9.6}}, "structure": {"cell": {"a": 3.931, "c": 7.911}, "sites": [["Pt", "1a", 0, 0, 0], ["Pt", "1b", 0, 0, 0.5], ["Pt", "4i", 0, 0.5, 0.2594], ["Au", "1c", 0.5, 0.5, 0], ["Zn", "1d", 0.5, 0.5, 0.5]], "relaxed_in": "r²SCAN", "starting_structure": "a calculated one from the Alexandria database"}, "ground_state": {"method": "r²SCAN", "program": "our DFT code", "energy_above_hull_meV_per_atom": 44, "magnetic_order": "none"}, "run_times": {"this_property": ["Our DFT code, r²SCAN single point with Bader charges (8 atoms, 810 k-points): 24 s on 4 vCPUs (AMD EPYC)."]}}